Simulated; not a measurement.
{"formula": "Ni2TaAl", "space_group": "P6_3/mmc", "property": "optical response and colour of a metal", "method": {"name": "r²SCAN", "program": "dft", "known_error": "In our tests on 21 metals, its reflectance near 633 nm missed the measured one by 4 percentage points in the median, but by 19 to 28 in copper, TiN and AuAl₂, and in an earlier test by 38 in VN."}, "notes": ["The spectrum is that of independent particles, without local fields or spin–orbit coupling. The free electrons' damping isn't calculated, but taken as 0.1 eV. The transitions between bands are smeared by 0.1 eV, and their lifetimes, which would smooth peaks and dips, are left out.", "A reflectance is a flat surface's at normal incidence, and the colour is that of its mirror reflection in daylight. They and ε are means over polarisations. The film is free-standing and has that mean ε, and the sunlight is AM1.5G. The sphere is far smaller than the wavelength, and a value for a range is a mean over photon energy.", "These are the figures of the magnetic order that is given, and can change much with that order. The plasma energy and colour can be far off if the moments are false.", "The lowest plasmon is taken as the first energy at which ε₁ rises through zero with an ε₂ under 2, or under 5 if that zero is sharp. The strongest peak of energy loss can lie far higher. Over 8 eV ε₁ often grazes zero, so the plasmon can be many eV wide, and another zero could have counted. Its energy hasn't been tested against measurement."], "caution": "The crystal's structure or ground state is in some doubt; see the notes after the results.", "values": {"unscreened_plasma_energy_of_free_electrons_eV": 2.54, "least_unscreened_plasma_energy_over_polarisations_eV": 2.18, "polarisation_of_plasmon_and_onset": "across c", "lowest_plasmon_eV": 16.73, "interband_onset_eV": null, "reflectance_percent": {"450 nm": 53, "550 nm": 54, "633 nm": 48, "650 nm": 47}, "permittivity_at_633_nm": {"ε1": 21, "ε2": 17}, "interband_ε2": {"0.5 eV": 12, "0.75 eV": 18, "1 eV": 30, "1.25 eV": 25, "1.5 eV": 12, "2 eV": 18, "3 eV": 22, "5 eV": 12}, "colour_CIELAB": {"L*": 78, "a*": -5, "b*": -1, "C*": 5}, "sunlight_absorbed_by_an_opaque_piece_percent": 49, "daylight_through_a_10_nm_film_percent": 16, "width_of_hyperbolic_range_eV": 0.0, "absorption_of_a_small_sphere_in_water_um2_per_um3": {"400 to 700 nm": 8.1, "700 to 1350 nm": 4.0}, "mean_interband_ε2_from_800_to_2500_nm": 21}, "structure": {"cell": {"a": 4.007, "c": 7.651}, "sites": [["Ni", "4f", "1/3", "2/3", 0.5861], ["Ta", "2c", "1/3", "2/3", 0.25], ["Al", "2a", 0, 0, 0]], "relaxed_in": "r²SCAN", "starting_structure": "a calculated one from the Alexandria database"}, "ground_state": {"method": "r²SCAN", "program": "dft", "energy_above_hull_meV_per_atom": 0, "magnetic_order": "ferromagnetic", "kind_of_order_is_decided_in_this_method": false}, "notes_on_the_results": {"notes": ["The free electrons' plasma energy is 2.54 eV (2.7 across c and 2.2 along c). The plasmon is given for light polarised across c, where the crystal conducts best. That polarisation's ε₁ first rises through zero at 0.44 eV, but with an ε₂ of 19 that is too damped to count as a plasmon. The lowest zero that is sharp, or has little loss, is the plasmon at 16.73 eV. By axis, the lowest plasmons are: none under 8 eV (a zero at 0.44 eV is too damped) across c and 7.78 eV (a zero at 0.32 eV is too damped) along c.", "Up to 8 eV, the mean ε₂ of the transitions between bands has local peaks of 31 at 1.1 eV and 32 at 2.4 eV. For light polarised across c, the ε₂ of the transitions between bands is already over 1 at 0.3 eV, the lowest energy that is looked at, so no onset is given. A clear window, in which it stays under 1 just above the plasmon, is looked for only where the plasmon lies under 5 eV.", "Between 0.5 and 5 eV, a small sphere of it in water absorbs with its most prominent peak at 1.41 eV, where its cross-section for each volume is 6.4 μm² per μm³ and ε is 6.7 + 16i for the polarisation that absorbs most. By 5 eV that cross-section has risen further, to 45. The sphere's plasmon needs ε₁ near −3.5 and a small ε₂.", "From 3.20 eV to 3.46 eV, ε₁ is negative for one polarisation and positive for another, and that is the widest of several such stretches. But to count as hyperbolic it has to be larger in size than ε₂ in both, and no such range is 0.05 eV wide. Within that stretch it comes nearest at 3.36 eV, where ε is −2.0 + 19i across c and 2.4 + 21i along c.", "The remaining notes are on the crystal's structure and ground state.", "The magnetic order is undecided, since the lowest states are too close to rank with confidence. DFT often gives a metal weak moments that the real one lacks, so this one's may not be real."]}, "run_times": {"this_property": ["r²SCAN single point with independent-particle optics (8 atoms, 1,008 k-points, 117 bands, k·p interpolation between the k-points, spin-polarised): 4.1 min on 4 vCPUs (Intel Xeon)."]}}